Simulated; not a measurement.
{"film": "amorphous InGaZnO₄ of low density (4.75 g/cm³)", "defect": "one H in an oxygen vacancy", "method": "Plane-wave PAW DFT in VASP 6.6.1, with the potentials In_d, Ga_d_GW, Zn, O and H, at 450 eV, in a periodic amorphous cell of about 72 metal atoms, made self-consistent at the one k-point (¼, ¼, ¼). Each run begins with a rough one in PBEsol, which in a charged cell gives a BRMIX warning, as it starts from neutral atoms. Every run is a single point at a structure that r²SCAN relaxed in our DFT code, in a cell that a learned potential had quenched. A defect's structure is a minimum from a search about one site. It needn't be the lowest there, nor its charge the stable one. The cell has one defect for about 100 O, and a uniform background cancels any charge. Its O are matched to the perfect film's by the least movement, which also names any vacant site, and a distance from the defect is from the nearest of that site and its H. r²SCAN and LAK are meta-GGAs, and HSE06 is a screened hybrid. A shift is a core electron's binding energy, as XPS sees it, less its element's mean in the perfect cell. An initial-state shift has no hole, and is that of the depth of r²SCAN's 1s level, for the metals too. A shift with the hole comes from the cost in total energy of taking an electron from one atom's O 1s, In 3d, Ga 2p or Zn 2p shell and out of the cell, while the valence electrons relax, without spin, and the atoms and the other core electrons are held. That cost less the 1s level's depth is set against its mean over eight O, or two atoms of that metal, drawn at random from the perfect cell, and the difference is added to the initial-state shift. A defect's cell is aligned with the perfect one on the levels of the half of the atoms that lie furthest from the defect. The atoms described are any hydroxyl's O, the nearest metal to any H on metal and, where electrons are trapped, the nearby metal or pair of metals whose spheres gain most s electrons in r²SCAN. Beside an H, those must also match the metals that hold the electrons in our DFT code. If that leaves no O or no metal, the most changed one is added, which is that within 4 Å whose 1s level the defect moves most, up or down. In, Ga and Zn count as bonded to O within 2.65, 2.35 and 2.5 Å, and to H within 2.45, 2.2 and 2.25, and H to O within 1.3.", "film's_making": "The film is modelled by 8 cubic, periodic and stoichiometric cells of 168 atoms, with no surface and no hydrogen of their own. A learned potential cooled each from a melt, at 10 K/ps from 1,900 to 700 K, in a swollen box that it then released, which left it less dense, with wider voids. r²SCAN relaxed the cells to zero pressure, though a cube keeps a shear stress of about 1 GPa, and aged them: it put a vacancy (neutral, and +2) or a proton at each O, or a hydride beside each metal atom, relaxed, undid that and relaxed again, and kept any form that was over 0.04 eV lower with no O–O or metal–metal bond. A wider search can still find lower ones. A sputtered or ALD film isn't made so, and its structure may differ.", "known_errors": "An initial-state shift can have the wrong sign beside a defect: in our first 450 or so defects, r²SCAN's hole added 0.4 to 1.0 eV at a hydroxyl, and took 0.3 to 1.0 eV from a metal with trapped electrons, 0.2 ± 0.1 from a hydride's metal and 0.1 ± 0.2 from an O beside a vacancy. Beside a charged defect that was alone, with no free carriers, the shifts would be roughly 0.2 eV higher for each positive charge and lower for each negative one, which can be 100% of them, and that isn't added. The few drawn atoms leave the zero of the shifts with a hole unsure by about 0.04 eV, or 8% of a shift of 0.5 eV. In five defects' cells, a cutoff of 600 eV or four k-points moved r²SCAN's shifts by at most 0.01 eV, or 2% of their mean size. Between gases, such shifts were within about 5% of those of PySCF with all electrons, though each metal had only two or three gases. No larger cell was tried, and no second code has repeated a film.", "lab_check": "Against hydroxyls' measured O 1s shifts in eight crystalline hydroxides and oxyhydroxides, r²SCAN's were 14% (0.16 eV) off on average, mostly too small, which passes our bar of 25%. LAK's and HSE06's were 12% off. In amorphous InGaZnO₄, ZnGa₂O₄ and ZnAl₂O₄, seven separations of O 1s from a metal's line, less the same in that metal's own oxide, were 92% (0.23 eV) off in r²SCAN, which misses that bar, though the sources themselves scatter by 0.1 to 0.3 eV. The shifts of metal–metal bonds in GaSe and InSe had the right sign and were 33% too small, but are too few for a test. No shift at a vacancy or a hydride was checked.", "series": "XPS shifts: single H atoms in oxygen vacancies in amorphous InGaZnO₄ of low density (4.75 g/cm³)", "cell": {"name": "cell 8, site 99", "atoms_with_no_defect": "In24 Ga24 Zn24 O96", "side_Å": 13.98, "film's_density_g/cm³": 4.75}, "charge": "+1", "hydrogen_is": "H on metal", "metals_about_the_vacant_site_in_the_perfect_film": "In2GaZn", "atoms_within_4_Å_of_the_defect_or_described_below,_by_their_numbers_in_this_cell,_xyz_in_Å": "the vacant site: 0.18 0.05 -0.40; H 167: 0.00 0.00 0.00; Ga 42: -1.59 0.53 0.35; In 16: 1.13 1.67 0.40; In 6: 1.87 -1.26 -1.76; O 78: -1.15 2.31 0.63; O 131: -0.24 -1.98 -2.09; O 165: 2.90 0.22 -0.58; Zn 50: -0.82 -0.38 -2.93; O 166: -2.54 0.03 -1.17; O 147: 0.54 2.66 -1.39; O 160: -2.18 -0.36 1.83; O 84: 0.83 1.37 2.42; O 132: 1.20 0.10 -3.24; O 144: 2.33 -2.49 -0.14; O 127: 0.31 -1.80 2.83; Zn 61: -1.45 -2.30 2.03; O 125: -0.53 -3.31 0.68; Ga 38: 0.57 -0.11 3.44; Zn 57: 1.38 2.07 -3.01; Ga 47: -1.09 -3.35 -1.02; Ga 28: -1.03 3.50 -0.77; O 77: -1.70 1.00 -3.78; O 85: 2.98 2.73 0.50", "about_this_form": ["The perfect film here is a lower form of the cell, to which the search for this defect led, though the drawn atoms are the first form's."], "atoms": [{"line": "O 1s of atom 165", "is": "the most changed O within 4 Å", "neighbours_(and_how_many_O_each_metal_has)": "Ga at 1.92 Å (4 O), In at 2.16 Å (5 O), In at 2.26 Å (5 O), In at 2.49 Å (5 O)", "from_the_defect_Å": 2.73, "in_the_perfect_film": "Ga at 1.86 Å (4 O), In at 2.13 Å (5 O), In at 2.16 Å (6 O)", "moved_from_there_Å": 0.31, "initial-state_shift_in_r²SCAN_eV": 1.0, "of_which_the_change_from_the_perfect_film_eV": 0.68, "shift_with_the_hole_eV": {"r²SCAN": 0.73, "LAK": 0.78, "HSE06": 0.79}}, {"line": "Ga 2p of atom 42", "is": "the nearest metal to an H on metal", "neighbours": "O at 1.83, 1.85 and 1.85 Å; H at 1.71 Å; nearest metal In at 2.95 Å", "from_the_defect_Å": 1.71, "in_the_perfect_film": "O at 1.83, 1.87, 1.88 and 1.88 Å; nearest metal In at 2.92 Å", "moved_from_there_Å": 0.12, "initial-state_shift_in_r²SCAN_eV": 0.7, "of_which_the_change_from_the_perfect_film_eV": 0.36, "shift_with_the_hole_eV": {"r²SCAN": 0.51, "LAK": 0.53, "HSE06": 0.54}}], "other_atoms_within_4_Å": {"columns": "the atom (and its neighbours), its distance from the defect in Å, its initial-state shift in r²SCAN, and the change in that from the perfect film, in eV", "rows": ["In 16 (5 O and 1 H, was 5 O) 2.04 0.89 0.48", "In 6 (5 O, was 6 O) 2.54 0.35 0.58", "O 78 (InGa2) 2.65 0.14 0.02", "O 131 (InGaZn2) 2.67 0.75 0.37", "Zn 50 (4 O, was 5 O) 2.75 0.88 0.63", "O 166 (In2GaZn) 2.79 0.71 0.07", "O 147 (InGaZn) 2.82 0.26 0.17", "O 160 (Ga2Zn) 2.87 0.63 0.06", "O 84 (InGaZn) 2.90 0.36 0.15", "O 132 (In2Zn2) 3.02 0.53 0.35", "O 144 (In3) 3.34 -0.06 0.35", "O 127 (Ga2Zn) 3.37 0.16 0.04", "Zn 61 (4 O) 3.40 -0.06 0.07", "O 125 (InGaZn) 3.42 -0.24 0.12", "Ga 38 (4 O) 3.49 0.22 0.01", "Zn 57 (4 O) 3.52 0.47 0.06", "Ga 47 (4 O) 3.67 -0.12 0.26", "Ga 28 (4 O) 3.67 0.15 0.06", "O 77 (In2Zn) 3.98 0.20 0.24", "O 85 (InGaZn) 3.98 0.45 0.00"]}, "initial-state_shifts_in_r²SCAN_of_the_cell's_95_O": {"mean_change_from_the_perfect_film_of_the_13_within_4_Å_eV": 0.2, "greatest_eV": {"here": 1.0, "at_the_same_sites_in_the_perfect_film": 0.77}, "number_over_+0.8_eV": {"here": 2, "at_the_same_sites_in_the_perfect_film": 0}}, "rough_addition_to_the_shifts_beside_the_defect_if_it_were_alone,_with_no_background_or_free_carriers,_as_a_point_charge_in_the_film's_calculated_static_permittivity_eV": 0.3, "mean_seconds_for_one_hole_on_16_vCPUs,_with_the_last_two_starting_from_r²SCAN's_orbitals": {"the start in PBEsol": 362, "r²SCAN": 554, "LAK": 712, "HSE06": 3016}, "run_times": ["r²SCAN ground state, with core levels and field gradients, in VASP, 2 runs (168 atoms): 540 to 1,055 s each on 16 vCPUs (AMD EPYC, Intel Xeon).", "single points with a core hole in r²SCAN, then LAK, then HSE06, in VASP, 2 runs (168 atoms): 3,652 to 5,638 s each on 16 vCPUs (AMD EPYC, Intel Xeon).", "LAK ground state, with core levels and field gradients, in VASP (168 atoms): 1,043 s on 16 vCPUs (AMD EPYC).", "HSE06 ground state, with core levels and field gradients, in VASP (168 atoms): 3,470 s on 16 vCPUs (Intel Xeon)."]}